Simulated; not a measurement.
{"material": "La₂Sn₅ on Si(110)", "family": "metallic compounds on silicon and germanium", "design": {"semiconductor": "Si", "face": "(110)", "contact": "La2Sn5"}, "name": "La₂Sn₅ on Si(110)", "semiconductor": "Si", "semiconductor_face": "(110)", "contact": "La2Sn5", "contact_structure": "relaxed from COD 1563209", "contact_space_group": "Cmmm", "spin": "none, so any magnetic order is left out", "terminating_element": null, "segregated_element": null, "method": "Periodic cells of alternating semiconductor and contact, each with two interfaces and its own orientation of the contact, which takes the strain. The learned potential PET-MAD chose each cell's endings and arrangement. Our DFT code then relaxed all but the semiconductor's middle in r²SCAN (PAW, 480 eV). A barrier joins r²SCAN's Fermi level to the bulk's HSE06 band edges through the electrostatic potential in that middle, with spin–orbit coupling in the valence edge. It and the interface energy are means of the cell's two interfaces. The interface energy is against the bulk semiconductor and the strained contact, whose strain energy is the learned potential's, at the chemical potentials given, which are in the middle of any range that is left free, and against the pure element for any added atoms. That with no reservoir has each cell at the potentials that favour it least, of those that the two crystals allow. A relaxation has settled once its forces are under 0.12 eV/Å and the next step promises under 0.03 eV, or once they are under 0.35 eV/Å and two steps have gained under 0.03 eV.", "check_against_measurements": {"summary": "This method failed its comparison with measurements on such contacts. Against published barriers of 12 compound contacts on Si and Ge, half of them sputtered nitrides and most with one reading, it was 0.30 eV off (root mean square). The difference between two contacts was 0.36 eV off, which is worse than the 0.26 eV of predicting none, and had the right sign in only 7 of 18 pairs that differ by 0.2 eV or more. Three of the nitrides, including the worst miss, had an amorphous layer at the interface, which the calculation lacks, but it fails without them too. SiGe and interface energies are unchecked. So these values are this method's, and aren't known to be a real contact's.", "properties": {}}, "notes": ["with one cell, the barrier is that of the arrangement found, and another search could give a different one", "every interface is clean and at 0 K; the search lets the outer 3 to 4 Å of each crystal mix, which for a reactive metal can take up most or all of the contact, as that may be only 11 Å thick", "the search is short and can miss the lowest arrangement, and the barriers have no image lowering or band bending", "the k-mesh is shifted to leave out the zone's centre, so states at a band's very edge aren't sampled; a negative barrier means that the Fermi level lies in the band, and its size is rough", "VASP supplied the band edges' small steps from the k-mesh to the true extrema, and the spin–orbit shift"], "electron_barrier_eV": 0.72, "hole_barrier_eV": 0.4, "hse06_band_gap_eV": 1.12, "interface_energy_J_per_m2": 0.55, "interface_energy_with_no_reservoir_J_per_m2": 1.14, "values_are": "means over the cells", "cells_without_a_result": 0, "barrier_standard_error_eV": 0.14, "barrier_standard_error_is": "from the 0.14 eV by which such a contact's cells usually scatter", "chemical_potentials_against_the_elements_eV": {"Si": 0.0, "La": -1.29, "Sn": -0.51}, "cells": [{"contact_face": "(010)", "contact_strains_percent": [1.7, -6.0], "area_angstrom2": 104.6, "formula": "La30Si132Sn60", "electron_barrier_eV": 0.72, "hole_barrier_eV": 0.4, "interface_energy_J_per_m2": 0.55, "k_mesh": [4, 2, 1], "largest_force_eV_per_angstrom": 0.075, "relaxation_settled": true, "thickest_mixed_layer_angstrom": 0.0, "contact_atoms": 90, "contact_atoms_over_3.6_angstrom_from_the_semiconductors": 74, "structure_from_the_learned_potential": {"lattice_angstrom": [[3.846, 5.44, 0.0], [-11.539, 10.879, 0.0], [0.72, -4.419, 50.293]], "species": ["Sn", "Sn", "Sn", "Sn", "Sn", "Sn", "Sn", "Sn", "Sn", "Sn", "La", "La", "La", "La", "La", "Si", "Si", "Si", "Si", "Si", "Si", "Si", "Si", "Si", "Si", "Si", "Si", "Si", "Si", "Si", "Si", "Si", "Si", "Si", "Si", "Si", "Si", "Si", "Si", "Si", "Si", "Si", "Si", "Si", "Si", "Si", "Si", "Si", "Si", "Si", "Si", "Si", "Si", "Si", "Si", "Si", "Si", "Si", "Si", "Si", "Si", "Si", "Si", "Si", "Si", "Si", "Si", "Si", "Si", "Si", "Si", "Si", "Si", "Si", "Si", "Si", "Si", "Si", "Si", "Si", "Si", "Si", "Si", "Si", "Si", "Si", "Si", "Si", "Si", "Si", "Si", "Si", "Si", "Si", "Si", "Si", "Si", "Si", "Si", "Si", "Si", "Si", "Si", "Si", "Si", "Si", "Si", "Si", "Si", "Si", "Si", "Si", "Si", "Si", "Si", "Si", "Si", "Si", "Si", "Si", "Si", "Si", "Si", "Si", "Si", "Si", "Si", "Si", "Si", "Si", "Si", "Si", "Si", "Si", "Si", "Si", "Si", "Si", "Si", "Si", "Si", "Si", "Si", "Si", "Si", "Si", "Si", "La", "La", "La", "La", "La", "Sn", "Sn", "Sn", "Sn", "Sn", "Sn", "Sn", "Sn", "Sn", "Sn", "La", "La", "La", "La", "La", "Sn", "Sn", "Sn", "Sn", "Sn", "Sn", "Sn", "Sn", "Sn", "Sn", "Sn", "Sn", "Sn", "Sn", "Sn", "La", "La", "La", "La", "La", "Sn", "Sn", "Sn", "Sn", "Sn", "Sn", "Sn", "Sn", "Sn", "Sn", "La", "La", "La", "La", "La", "Sn", "Sn", "Sn", "Sn", "Sn", "Sn", "Sn", "Sn", "Sn", "Sn", "Sn", "Sn", "Sn", "Sn", "Sn", "La", "La", "La", "La", "La"], "cartesian_positions_angstrom": [[-4.438, 9.248, -17.156], [-5.241, 13.702, -17.084], [-3.634, 4.967, -16.716], [-9.881, 12.578, -16.686], [0.94, 6.052, -16.521], [-4.91, 11.432, -15.311], [-3.991, 7.301, -15.013], [-9.554, 10.254, -14.985], [0.643, 8.242, -14.632], [1.253, 3.886, -14.606], [-6.801, 8.728, -14.176], [-2.056, 10.091, -13.998], [-7.603, 12.889, -13.936], [-0.458, 1.08, -13.675], [-1.519, 5.636, -13.678], [-4.62, 11.618, -12.759], [-7.678, 14.842, -11.689], [-1.932, 8.26, -11.678], [-3.849, 4.298, -11.65], [0.104, 3.993, -11.656], [-2.009, 2.81, -11.656], [-9.614, 13.366, -11.634], [-7.627, 9.697, -11.526], [-5.558, 13.548, -11.495], [-4.009, 9.601, -11.478], [-5.839, 8.096, -11.478], [1.939, 6.803, -9.76], [-0.002, 5.439, -9.756], [-7.69, 16.236, -9.726], [-1.914, 6.876, -9.722], [-3.824, 5.485, -9.632], [-9.633, 12.2, -9.611], [-7.67, 10.923, -9.556], [-5.766, 6.795, -9.553], [-5.732, 12.268, -9.526], [-3.847, 10.884, -9.514], [-1.902, 2.695, -7.769], [-0.012, 4.114, -7.765], [-1.881, 8.161, -7.724], [-7.726, 14.963, -7.722], [1.889, 2.72, -7.716], [-3.807, 4.089, -7.728], [-7.675, 9.539, -7.658], [-5.766, 8.16, -7.649], [-5.772, 13.649, -7.651], [-3.824, 9.489, -7.648], [-5.765, 12.248, -5.759], [-1.906, 6.803, -5.786], [-5.757, 6.782, -5.751], [-9.632, 12.25, -5.777], [1.924, 6.81, -5.797], [-7.696, 10.902, -5.75], [-3.825, 5.43, -5.78], [-3.842, 10.88, -5.753], [-11.552, 10.879, -5.783], [0.004, 5.434, -5.793], [-7.693, 9.519, -3.846], [-3.846, 4.08, -3.846], [-3.846, 9.519, -3.846], [-7.693, 14.959, -3.846], [0.0, 4.08, -3.846], [-5.77, 13.599, -3.846], [-1.923, 8.159, -3.846], [-5.77, 8.159, -3.846], [-9.616, 13.599, -3.846], [-1.923, 2.72, -3.846], [-5.77, 12.239, -1.923], [-1.923, 6.8, -1.923], [-5.77, 6.8, -1.923], [-9.616, 12.239, -1.923], [1.923, 6.8, -1.923], [-7.693, 10.879, -1.923], [-3.846, 5.44, -1.923], [-3.846, 10.879, -1.923], [-11.539, 10.879, -1.923], [0.0, 5.44, -1.923], [-7.693, 9.519, 0.0], [-3.846, 4.08, 0.0], [-3.846, 9.519, 0.0], [-7.693, 14.959, 0.0], [0.0, 4.08, 0.0], [-5.77, 13.599, 0.0], [-1.923, 8.159, 0.0], [-5.77, 8.159, 0.0], [-9.616, 13.599, 0.0], [-1.923, 2.72, 0.0], [-5.77, 12.239, 1.923], [-1.923, 6.8, 1.923], [-5.77, 6.8, 1.923], [-9.616, 12.239, 1.923], [1.923, 6.8, 1.923], [-7.693, 10.879, 1.923], [-3.846, 5.44, 1.923], [-3.846, 10.879, 1.923], [-11.539, 10.879, 1.923], [0.0, 5.44, 1.923], [-7.693, 9.519, 3.846], [-3.846, 4.08, 3.846], [-3.846, 9.519, 3.846], [-7.693, 14.959, 3.846], [0.0, 4.08, 3.846], [-5.77, 13.599, 3.846], [-1.923, 8.159, 3.846], [-5.77, 8.159, 3.846], [-9.616, 13.599, 3.846], [-1.923, 2.72, 3.846], [-5.772, 12.243, 5.758], [-1.913, 6.797, 5.782], [-5.764, 6.778, 5.747], [-9.64, 12.242, 5.772], [1.917, 6.806, 5.794], [-7.702, 10.896, 5.753], [-3.832, 5.425, 5.782], [-3.849, 10.875, 5.754], [-11.56, 10.872, 5.786], [-0.002, 5.429, 5.793], [-3.838, 9.478, 7.645], [-5.785, 13.637, 7.654], [-5.779, 8.15, 7.647], [-7.688, 9.528, 7.658], [1.874, 2.705, 7.712], [-7.741, 14.947, 7.721], [-3.821, 4.077, 7.727], [-1.896, 8.148, 7.723], [-0.024, 4.103, 7.76], [-1.914, 2.684, 7.768], [-3.863, 10.867, 9.514], [-5.749, 12.252, 9.529], [-5.785, 6.78, 9.548], [-7.69, 10.91, 9.557], [-9.657, 12.181, 9.605], [-3.846, 5.464, 9.636], [-1.934, 6.852, 9.713], [-7.709, 16.214, 9.728], [-0.018, 5.426, 9.75], [1.924, 6.787, 9.756], [-5.874, 8.085, 11.466], [-4.03, 9.568, 11.467], [-5.584, 13.529, 11.504], [-7.658, 9.689, 11.531], [-9.651, 13.342, 11.626], [-2.025, 2.796, 11.646], [0.08, 3.982, 11.649], [-3.883, 4.264, 11.65], [-1.957, 8.219, 11.672], [-7.713, 14.812, 11.688], [-4.613, 11.588, 12.748], [-0.518, 1.028, 13.683], [-1.569, 5.578, 13.689], [-7.653, 12.833, 13.925], [-2.105, 10.013, 14.015], [-6.872, 8.655, 14.174], [1.208, 3.828, 14.614], [0.589, 8.177, 14.641], [-9.618, 10.194, 14.978], [-4.055, 7.232, 15.01], [-4.982, 11.361, 15.295], [0.883, 5.992, 16.533], [-9.937, 12.512, 16.686], [-3.69, 4.901, 16.722], [-5.301, 13.633, 17.068], [-4.497, 9.186, 17.142], [-7.25, 10.893, 17.772], [-8.054, 15.232, 17.634], [-1.039, 3.27, 17.528], [-1.729, 7.603, 17.656], [-6.419, 6.494, 17.777], [-9.574, 10.311, 20.068], [1.221, 3.791, 20.022], [0.534, 8.173, 20.027], [-4.078, 7.074, 20.069], [-4.904, 11.418, 20.123], [-6.831, 8.691, 20.167], [-7.62, 13.087, 20.142], [-0.657, 1.121, 20.063], [-1.439, 5.401, 20.074], [-2.182, 9.748, 20.149], [-5.286, 13.599, 22.478], [-9.895, 12.525, 22.418], [0.872, 5.981, 22.321], [-3.744, 4.87, 22.412], [-4.508, 9.238, 22.465], [-7.21, 10.879, 22.669], [-7.976, 15.253, 22.675], [-1.048, 3.262, 22.69], [-1.82, 7.585, 22.689], [-6.425, 6.517, 22.681], [-9.513, 10.352, 25.147], [1.259, 3.801, 25.147], [0.492, 8.133, 25.145], [-4.124, 7.056, 25.156], [-4.899, 11.431, 25.137], [-7.612, 13.052, 25.132], [-0.669, 1.082, 25.151], [-1.423, 5.429, 25.167], [-2.204, 9.78, 25.152], [-6.837, 8.699, 25.146], [-7.198, 10.902, 27.606], [-7.964, 15.224, 27.609], [-1.044, 3.234, 27.627], [-1.808, 7.609, 27.63], [-6.441, 6.53, 27.619], [-9.891, 12.508, 27.963], [0.876, 5.958, 27.842], [-3.736, 4.886, 27.803], [-4.514, 9.245, 27.817], [-5.275, 13.615, 27.896], [-7.579, 13.081, 30.233], [-0.668, 1.041, 30.222], [-1.402, 5.396, 30.145], [-2.204, 9.786, 30.127], [-6.839, 8.739, 30.152], [-9.54, 10.319, 30.269], [1.312, 3.822, 30.262], [0.548, 8.162, 30.22], [-4.128, 7.062, 30.164], [-4.949, 11.398, 30.221], [-7.276, 10.883, 32.663], [-7.956, 15.234, 32.775], [-0.946, 3.251, 32.643], [-1.793, 7.582, 32.515], [-6.47, 6.546, 32.522]]}, "structure_relaxed_in_r2scan": {"lattice_angstrom": [[3.846, 5.44, 0.0], [-11.539, 10.879, 0.0], [0.736, -4.367, 50.342]], "species": ["Sn", "Sn", "Sn", "Sn", "Sn", "Sn", "Sn", "Sn", "Sn", "Sn", "La", "La", "La", "La", "La", "Si", "Si", "Si", "Si", "Si", "Si", "Si", "Si", "Si", "Si", "Si", "Si", "Si", "Si", "Si", "Si", "Si", "Si", "Si", "Si", "Si", "Si", "Si", "Si", "Si", "Si", "Si", "Si", "Si", "Si", "Si", "Si", "Si", "Si", "Si", "Si", "Si", "Si", "Si", "Si", "Si", "Si", "Si", "Si", "Si", "Si", "Si", "Si", "Si", "Si", "Si", "Si", "Si", "Si", "Si", "Si", "Si", "Si", "Si", "Si", "Si", "Si", "Si", "Si", "Si", "Si", "Si", "Si", "Si", "Si", "Si", "Si", "Si", "Si", "Si", "Si", "Si", "Si", "Si", "Si", "Si", "Si", "Si", "Si", "Si", "Si", "Si", "Si", "Si", "Si", "Si", "Si", "Si", "Si", "Si", "Si", "Si", "Si", "Si", "Si", "Si", "Si", "Si", "Si", "Si", "Si", "Si", "Si", "Si", "Si", "Si", "Si", "Si", "Si", "Si", "Si", "Si", "Si", "Si", "Si", "Si", "Si", "Si", "Si", "Si", "Si", "Si", "Si", "Si", "Si", "Si", "Si", "La", "La", "La", "La", "La", "Sn", "Sn", "Sn", "Sn", "Sn", "Sn", "Sn", "Sn", "Sn", "Sn", "La", "La", "La", "La", "La", "Sn", "Sn", "Sn", "Sn", "Sn", "Sn", "Sn", "Sn", "Sn", "Sn", "Sn", "Sn", "Sn", "Sn", "Sn", "La", "La", "La", "La", "La", "Sn", "Sn", "Sn", "Sn", "Sn", "Sn", "Sn", "Sn", "Sn", "Sn", "La", "La", "La", "La", "La", "Sn", "Sn", "Sn", "Sn", "Sn", "Sn", "Sn", "Sn", "Sn", "Sn", "Sn", "Sn", "Sn", "Sn", "Sn", "La", "La", "La", "La", "La"], "cartesian_positions_angstrom": [[-4.463, 9.225, -17.118], [-5.27, 13.59, -17.014], [-3.64, 4.886, -16.719], [-9.901, 12.555, -16.659], [0.931, 6.016, -16.46], [-4.993, 11.332, -15.244], [-4.044, 7.226, -15.032], [-9.587, 10.203, -15.003], [0.634, 8.197, -14.586], [1.26, 3.847, -14.58], [-6.87, 8.628, -14.218], [-2.103, 9.95, -14.05], [-7.623, 12.812, -13.893], [-0.428, 1.052, -13.619], [-1.576, 5.597, -13.658], [-4.44, 11.676, -12.716], [-7.691, 14.856, -11.688], [-1.93, 8.226, -11.664], [-3.885, 4.296, -11.661], [0.109, 4.004, -11.651], [-2.031, 2.824, -11.657], [-9.618, 13.37, -11.615], [-7.646, 9.776, -11.58], [-5.548, 13.573, -11.51], [-3.981, 9.61, -11.448], [-5.857, 8.19, -11.456], [1.948, 6.784, -9.753], [-0.008, 5.453, -9.733], [-7.677, 16.215, -9.707], [-1.926, 6.878, -9.697], [-3.837, 5.495, -9.648], [-9.633, 12.195, -9.603], [-7.659, 10.934, -9.566], [-5.768, 6.83, -9.569], [-5.722, 12.28, -9.53], [-3.828, 10.902, -9.495], [-1.906, 2.704, -7.774], [-0.008, 4.109, -7.756], [-1.881, 8.164, -7.71], [-7.731, 14.956, -7.708], [1.888, 2.709, -7.707], [-3.815, 4.1, -7.738], [-7.67, 9.548, -7.667], [-5.763, 8.172, -7.65], [-5.768, 13.656, -7.65], [-3.82, 9.496, -7.636], [-5.765, 12.251, -5.763], [-1.906, 6.805, -5.78], [-5.75, 6.789, -5.756], [-9.636, 12.249, -5.772], [1.922, 6.815, -5.8], [-7.697, 10.902, -5.756], [-3.822, 5.428, -5.782], [-3.837, 10.886, -5.749], [-11.556, 10.878, -5.78], [0.003, 5.434, -5.79], [-7.693, 9.519, -3.846], [-3.846, 4.08, -3.846], [-3.846, 9.519, -3.846], [-7.693, 14.959, -3.846], [0.0, 4.08, -3.846], [-5.77, 13.599, -3.846], [-1.923, 8.159, -3.846], [-5.77, 8.159, -3.846], [-9.616, 13.599, -3.846], [-1.923, 2.72, -3.846], [-5.77, 12.239, -1.923], [-1.923, 6.8, -1.923], [-5.77, 6.8, -1.923], [-9.616, 12.239, -1.923], [1.923, 6.8, -1.923], [-7.693, 10.879, -1.923], [-3.846, 5.44, -1.923], [-3.846, 10.879, -1.923], [-11.539, 10.879, -1.923], [0.0, 5.44, -1.923], [-7.693, 9.519, 0.0], [-3.846, 4.08, 0.0], [-3.846, 9.519, 0.0], [-7.693, 14.959, 0.0], [0.0, 4.08, 0.0], [-5.77, 13.599, 0.0], [-1.923, 8.159, 0.0], [-5.77, 8.159, 0.0], [-9.616, 13.599, 0.0], [-1.923, 2.72, 0.0], [-5.77, 12.239, 1.923], [-1.923, 6.8, 1.923], [-5.77, 6.8, 1.923], [-9.616, 12.239, 1.923], [1.923, 6.8, 1.923], [-7.693, 10.879, 1.923], [-3.846, 5.44, 1.923], [-3.846, 10.879, 1.923], [-11.539, 10.879, 1.923], [0.0, 5.44, 1.923], [-7.693, 9.519, 3.846], [-3.846, 4.08, 3.846], [-3.846, 9.519, 3.846], [-7.693, 14.959, 3.846], [0.0, 4.08, 3.846], [-5.77, 13.599, 3.846], [-1.923, 8.159, 3.846], [-5.77, 8.159, 3.846], [-9.616, 13.599, 3.846], [-1.923, 2.72, 3.846], [-5.771, 12.25, 5.761], [-1.911, 6.802, 5.778], [-5.755, 6.788, 5.754], [-9.642, 12.245, 5.768], [1.916, 6.814, 5.8], [-7.703, 10.901, 5.756], [-3.827, 5.426, 5.783], [-3.843, 10.887, 5.747], [-11.563, 10.877, 5.78], [-0.003, 5.433, 5.788], [-3.829, 9.495, 7.631], [-5.778, 13.654, 7.648], [-5.772, 8.171, 7.646], [-7.68, 9.546, 7.666], [1.877, 2.704, 7.702], [-7.743, 14.951, 7.704], [-3.825, 4.097, 7.738], [-1.892, 8.162, 7.707], [-0.016, 4.107, 7.749], [-1.915, 2.702, 7.776], [-3.84, 10.899, 9.487], [-5.734, 12.276, 9.526], [-5.783, 6.829, 9.564], [-7.674, 10.931, 9.565], [-9.65, 12.19, 9.597], [-3.853, 5.492, 9.646], [-1.94, 6.871, 9.688], [-7.691, 16.207, 9.704], [-0.021, 5.451, 9.72], [1.936, 6.78, 9.757], [-5.881, 8.194, 11.446], [-3.998, 9.603, 11.435], [-5.567, 13.565, 11.507], [-7.671, 9.778, 11.584], [-9.644, 13.366, 11.607], [-2.043, 2.839, 11.652], [0.097, 4.019, 11.644], [-3.909, 4.293, 11.658], [-1.948, 8.215, 11.656], [-7.708, 14.841, 11.682], [-4.442, 11.668, 12.702], [-0.473, 1.009, 13.602], [-1.601, 5.561, 13.662], [-7.658, 12.777, 13.877], [-2.142, 9.916, 14.047], [-6.909, 8.597, 14.212], [1.232, 3.804, 14.588], [0.6, 8.16, 14.557], [-9.621, 10.179, 14.984], [-4.081, 7.198, 15.011], [-5.029, 11.298, 15.222], [0.906, 5.993, 16.448], [-9.936, 12.518, 16.658], [-3.667, 4.853, 16.69], [-5.314, 13.558, 16.988], [-4.501, 9.194, 17.101], [-7.288, 10.85, 17.776], [-8.041, 15.22, 17.675], [-1.025, 3.252, 17.561], [-1.736, 7.581, 17.671], [-6.408, 6.472, 17.754], [-9.567, 10.298, 20.132], [1.228, 3.783, 20.094], [0.533, 8.171, 20.091], [-4.086, 7.063, 20.108], [-4.904, 11.413, 20.151], [-6.842, 8.665, 20.179], [-7.63, 13.044, 20.168], [-0.663, 1.106, 20.116], [-1.435, 5.4, 20.115], [-2.167, 9.761, 20.16], [-5.284, 13.578, 22.529], [-9.899, 12.509, 22.481], [0.878, 5.974, 22.426], [-3.731, 4.868, 22.466], [-4.509, 9.236, 22.474], [-7.213, 10.86, 22.673], [-7.975, 15.228, 22.673], [-1.043, 3.255, 22.696], [-1.813, 7.594, 22.681], [-6.419, 6.507, 22.678], [-9.518, 10.34, 25.149], [1.26, 3.801, 25.16], [0.5, 8.144, 25.171], [-4.119, 7.065, 25.159], [-4.899, 11.406, 25.159], [-7.601, 13.039, 25.146], [-0.675, 1.074, 25.163], [-1.436, 5.424, 25.172], [-2.198, 9.773, 25.16], [-6.832, 8.683, 25.154], [-7.209, 10.87, 27.627], [-7.963, 15.219, 27.621], [-1.038, 3.247, 27.656], [-1.795, 7.608, 27.652], [-6.446, 6.515, 27.64], [-9.889, 12.503, 27.9], [0.892, 5.962, 27.846], [-3.734, 4.894, 27.814], [-4.514, 9.225, 27.819], [-5.285, 13.596, 27.848], [-7.58, 13.072, 30.207], [-0.664, 1.046, 30.205], [-1.403, 5.418, 30.159], [-2.209, 9.774, 30.143], [-6.86, 8.703, 30.155], [-9.542, 10.31, 30.228], [1.304, 3.822, 30.234], [0.536, 8.16, 30.213], [-4.134, 7.067, 30.167], [-4.949, 11.386, 30.188], [-7.272, 10.881, 32.656], [-7.95, 15.23, 32.766], [-0.968, 3.239, 32.647], [-1.787, 7.577, 32.563], [-6.517, 6.52, 32.55]]}}], "notes_on_the_results": {"notes": ["the search could add or remove atoms at the chemical potentials given, as if from a reservoir, and the interface energy includes what that gained; had the two crystals been their only source, with pure elements left over, the same cells would give 1.14 J/m², or less if those elements reacted in turn"]}, "run_times": ["structure search with the learned potential PET-MAD (222 atoms): 1,223 s on 16 vCPUs (Intel Xeon).", "r²SCAN relaxation in our DFT code (222 atoms): 269 s on 60 vCPUs (AMD EPYC).", "r²SCAN single point in our DFT code (222 atoms): 823 s on 60 vCPUs (AMD EPYC)."]}